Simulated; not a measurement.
{"formula": "Na2Sn3Te6", "space_group": "C2/m", "property": "Mössbauer parameters", "of": {"nucleus": "119Sn"}, "method": {"name": "r²SCAN+rVV10", "program": "dft", "known_error": "In our tests its isomer shifts missed 27 measured ones by 0.12 mm/s on average, and its splittings were typically a quarter off, and too large for tin(II)."}, "notes": ["The parameters are for atoms at rest. Velocities are for the γ ray of 23.87 keV. The splitting has the sign of eQVzz, for the excited level's tabulated quadrupole moment Q of −132 mb (Stone, IAEA, INDC(NDS)-0833, 2021). A site's number counts its element's sites in the structure's order.", "The isomer shift is against CaSnO₃ or SnO₂, from the density at the nucleus by a straight line that is fitted to the measured shifts of 27 sites. How well it ranks similar crystals hasn't been tested.", "Spin–orbit coupling is left out, which can move the gradients at and beside Sn and Te. In our tests it moved some heavy elements' by next to nothing, and Bi's in Bi₂Se₃ by over half."], "values": {"sites": {"Sn1": {"isomer_shift_mm_per_s": 2.37, "quadrupole_splitting_mm_per_s": 0.28, "Vzz_1e21_V_per_m2": -3.3, "asymmetry": 0.28, "Vzz_axis": "towards a neighbouring Te"}, "Sn2": {"isomer_shift_mm_per_s": 2.4, "quadrupole_splitting_mm_per_s": -0.18, "Vzz_1e21_V_per_m2": 2.09, "asymmetry": 0.25, "Vzz_axis": "at 80° to its shortest bond (to Te)"}}, "mean_isomer_shift_mm_per_s": 2.39}, "structure": {"cell": {"a": 7.337, "b": 12.658, "c": 7.977, "beta": 107.97}, "sites": [["Na", "4g", 0, 0.1648, 0], ["Sn", "2c", 0, 0, 0.5], ["Sn", "4h", 0, 0.3282, 0.5], ["Te", "4i", 0.2593, 0, 0.2733], ["Te", "8j", 0.2462, 0.1649, 0.7323]], "relaxed_in": "r²SCAN+rVV10", "starting_structure": "a calculated one from the Alexandria database"}, "ground_state": {"method": "r²SCAN+rVV10", "program": "dft", "energy_above_hull_meV_per_atom": 34, "magnetic_order": "none"}, "notes_on_the_results": {"notes": ["By Löwdin's projections, Sn1's valence shell holds 1.57 s and 2.15 p electrons, of which the p orbital along the axis of Vzz holds 0.74 electrons, and the two across it 0.71 each on average; Sn2's valence shell holds 1.58 s and 2.15 p electrons, of which the p orbital along the axis of Vzz holds 0.70 electrons, and the two across it 0.72 each on average. These counts move charge from anions to cations, so they compare only between sites with like neighbours, and to about 0.03 electron. In our tests an imbalance of under 0.2 electron followed the gradient poorly. In a few test crystals an s electron was worth about +3.6 mm/s of shift, and a p electron −0.4."]}, "run_times": {"this_property": ["r²SCAN+rVV10 single point with electric field gradients, 2 runs (11 atoms): 26 s (256 k-points) and 52 s (525 k-points) on 16 vCPUs (Intel Xeon).", "r²SCAN+rVV10 single point (11 atoms, 256 k-points): 24 s on 16 vCPUs (Intel Xeon).", "Together these used 27 vCPU-minutes."]}}